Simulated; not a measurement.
{"property": "formation energy and charge levels of a defect in a 2D semiconductor or insulator", "host": "monolayer ZrS₂ (1T)", "formula": "ZrS2", "defect": "Pd on a site of S", "symbol": "Pd_S", "series": ["Atoms on a site of S, in monolayer ZrS₂, with what is put in changing", "Monolayers with Pd on the site of an anion, with the host changing"], "method": "Plane-wave PAW DFT in our DFT code, on a free-standing monolayer that repeats only in its plane, with no symmetry and no vibrations. r²SCAN+rVV10 made 49 rough relaxations in a cell of 36 sites at one k-point, from different sites, remade bonds, random moves and net spins, and from the lowest neutral shapes among 120 relaxations in a learned potential. The search had no starts from the learned potential PET-MAD. In 3,051 other cases its starts gave a neutral form over 0.1 eV (4% of a typical gap) below the other first starts' in 1.0%, and such a form of another defect in 2.4%. That test covered only neutral states. r²SCAN+rVV10 relaxed the lowest few at each charge in the main cell of 108 sites at Γ, and HSE06, which has no dispersion here, relaxed the lowest few of those, and each charge's shape at the next. r²SCAN+rVV10 also tried HSE06's lowest. rev-vdW-DF2 relaxed only r²SCAN+rVV10's lowest, or failing that HSE06's. Each of these three functionals has its own lattice, which is held. Forces were brought under 0.025 eV/Å. The charges from −2 to +2 were tried. The screened hybrid is a single point on HSE06's structure. It is r²SCAN with a share of exact exchange that follows the sheet's calculated screening, from 9% at short range to 100% at long range. Spin–orbit coupling is only in the values that name it, which are single points with any moment along the normal. Each listed charge's lowest state in the main cell was tested by our DFT code's search for lower electronic states. A charged cell is corrected to a lone defect by our own form of the dielectric-slab correction (after Komsa and others, Phys. Rev. X 4, 031044), with r²SCAN+rVV10's static polarisabilities and the far atoms' potentials. The large cell has 192 sites.", "lab_check_and_known_error": "This kind missed its lab check for levels, sites and ionisation energies, and passed it for the type of doping. The levels were measured by tunnelling in Mo and W dichalcogenides on substrates, while these sheets are free, and are themselves uncertain by 0.1 to 0.35 eV. With spin–orbit shifts added, HSE06's one-electron levels missed 21 measured depths by 0.30 eV on average (14% of the gap, against a mark of 10%), mostly by being shallower, and ordered 87% of clearly different pairs rightly. Its charge transition levels missed 12 by 0.29 eV (15%), the screened hybrid's by 0.27 (14%), and both ordered only 55% rightly. HSE06 had the measured type of doping in 24 of 26 cases, and the site, shape or spin in 10 of 14, some of them measured on thicker crystals, and two hosts' ionisation energies missed by 3% on average. Before doubtful measurements were set aside those were 25 of 29, 10 of 15 and, for three hosts, 6%. No formation energy was checked against a measurement. In r²SCAN+rVV10, and mostly in Mo and W dichalcogenides, a cell about twice as large moved formation energies and levels by 0.02 eV on average (under 1% of the mean energy or gap), though a shallow carrier's can move by 0.2. In that functional VASP repeated 49 formation energies to 0.02 eV on average (0.7% of their mean size), and 99 levels to under 0.01 eV (0.3% of the gap). In 59 cases from across this kind, a search with three times the starts found an HSE06 state that was over 0.1 eV lower (4% of a typical gap) at 10 of 195 charges, by up to 0.85 eV, though at none in a Mo or W dichalcogenide.", "definitions": "A defect counts as named while its guests stay near their sites and no other atom leaves its own by most of a bond. Other defects of the same atoms, such as swaps, weren't searched in full. Charge transition levels are thermodynamic, between the lowest shapes and spins found at each charge, and include the weakly screened energy of charging a sheet in vacuum. Of the band gaps, only the screened hybrid's and G₀W₀'s have that energy too, so a level just beyond another method's edge (a negative depth) can be inside a free sheet's gap. The screened hybrid's depths can be a few tenths of an eV too large, as its gap is mostly wider than G₀W₀'s and lacks spin–orbit coupling. A substrate or a dielectric would narrow the gap, and make donors and acceptors shallower. A carrier spreads over the cell if its mean weight on the outer half of the atoms is over 60% of that on all. A charge that is only such a carrier isn't counted, and a method that doesn't hold a charge has no value for its levels. A defect that is positive at mid-gap acts as a donor, and one that is negative as an acceptor, while a neutral one may still be a deep trap. There two charges are given where a level lies within 0.1 eV, and a neutral defect's spread carrier counts as given up. The screening length is 2π times the in-plane polarisability. One-electron levels are Kohn–Sham eigenvalues above that method's valence band, aligned by the far atoms with no charge correction. They're among the ten bands on either side of the last filled one, less those that spread over the cell. Without spin or spin–orbit coupling each holds two electrons. HSE06's solid reservoirs have r²SCAN+rVV10's cells, which are scaled to its own minimum unless they hold layers, chains or molecules. In a limit that is rich in one of the host's elements, the monolayer sets the other's, and no further compound is considered. A method in which the monolayer is unstable against its elements has no such limits. Heights count from the bent sheet, and nearest atoms are in Å from the defect's middle, with z along the normal. Moments are Hirshfeld's. A small v is a vacancy.", "notes": ["HSE06 suits metals poorly, so its formation energies that rest on metallic Pd are less sure, though the levels don't rest on that. In HSE06, r²SCAN+rVV10 and rev-vdW-DF2 that metal has a cohesion of about 3.0, 4.4 and 4.0 eV an atom.", "At the charge -1, r²SCAN+rVV10 didn't hold a further electron at the defect.", "At the charge -2, r²SCAN+rVV10 didn't hold a further electron at the defect."], "host_values": {"lattice_constants_Å": {"HSE06": [3.678], "r²SCAN+rVV10": [3.678], "rev-vdW-DF2": [3.664]}, "bonds_in_HSE06_Å": {"Zr–S": [2.56]}, "band_gap_eV": {"HSE06": 2.05, "screened hybrid": 2.86, "r²SCAN+rVV10": 1.54, "rev-vdW-DF2": 1.14, "r²SCAN+rVV10 with spin–orbit coupling": 1.49, "G₀W₀ from r²SCAN, on HSE06's structure": 2.77}, "valence_band_from_the_vacuum_eV": {"HSE06": -7.11, "screened hybrid": -7.51, "r²SCAN+rVV10": -6.8, "rev-vdW-DF2": -6.59, "r²SCAN+rVV10 with spin–orbit coupling": -6.76}, "static_screening_length_in_r²SCAN+rVV10_Å": 122.3, "carriers_trapped_by_the_perfect_sheet": {"about": "In the same cells and methods, the sheet with no defect was searched for a pair of holes or of electrons that traps itself, from joined atoms and broken bonds, and in HSE06 for a single carrier, from a few distortions. A positive depth means that they are lower trapped than in the band, and a negative one that the state is metastable. No barrier to trapping was calculated, and none of this was checked against a measurement.", "states": [{"carriers": "two holes", "structure_in_HSE06": "Of the host's atoms, these have drawn together: S–S from 3.68 to 2.08 Å. Of the host's atoms, these have drawn apart: S–Zr from 2.56 to 3.67 Å (×2). The sheet bends by 0.3 Å across the cell.", "transition": "(+2/0)", "above_the_valence_band_eV": {"HSE06": -0.04, "screened hybrid": 0.24, "r²SCAN+rVV10": -0.44}}]}, "formation_energy_eV_per_formula_unit": {"HSE06": -5.29, "r²SCAN+rVV10": -5.19, "rev-vdW-DF2": -4.7}}, "formation_energy_when_neutral_eV": {"from fcc Pd and α-S": {"HSE06": 2.67, "r²SCAN+rVV10": 3.13, "rev-vdW-DF2": 2.75, "r²SCAN+rVV10 in the large cell": 3.17}, "on the two limits": "They are lower bounds, since a guest's own compounds with the host's elements may form first, which can raise them by several eV.", "Zr-rich, with Pd from fcc Pd": {"HSE06": 0.02, "r²SCAN+rVV10": 0.53, "rev-vdW-DF2": 0.4}, "S-rich, with Pd from fcc Pd": {"HSE06": 2.67, "r²SCAN+rVV10": 3.13, "rev-vdW-DF2": 2.75}}, "charge_with_the_Fermi_level_at_mid_gap": {"HSE06": "+2 or 0", "screened hybrid": "0", "r²SCAN+rVV10": "0", "rev-vdW-DF2": "0"}, "charges_stable_within_the_gap": {"HSE06": [2, 0], "screened hybrid": [2, 0]}, "charge_transition_levels": [{"transition": "(+2/+1)", "caution": "Some of these results are doubtful; see the notes after them.", "from_the_vacuum_eV": {"HSE06": -5.96, "screened hybrid": -6.1, "r²SCAN+rVV10": -6.13, "rev-vdW-DF2": -6.21, "r²SCAN+rVV10 with spin–orbit coupling": -6.13, "r²SCAN+rVV10 in the large cell": -6.13}, "above_the_valence_band_eV": {"HSE06": 1.15, "screened hybrid": 1.41, "r²SCAN+rVV10": 0.67, "rev-vdW-DF2": 0.38, "r²SCAN+rVV10 with spin–orbit coupling": 0.63, "r²SCAN+rVV10 in the large cell": 0.67}, "below_the_conduction_band_eV": {"HSE06": 0.91, "screened hybrid": 1.45, "r²SCAN+rVV10": 0.87, "rev-vdW-DF2": 0.75, "r²SCAN+rVV10 with spin–orbit coupling": 0.86, "r²SCAN+rVV10 in the large cell": 0.87}, "notes_on_the_results": {"caution": ["At the charge +2 the same atoms were 0.2 eV lower as another defect, in HSE06, which isn't counted. In HSE06 the charge +1 is never the lowest (negative U)."]}}, {"transition": "(+1/0)", "from_the_vacuum_eV": {"HSE06": -6.3, "screened hybrid": -6.4, "r²SCAN+rVV10": -6.4, "rev-vdW-DF2": -6.45, "r²SCAN+rVV10 with spin–orbit coupling": -6.4, "r²SCAN+rVV10 in the large cell": -6.39}, "above_the_valence_band_eV": {"HSE06": 0.81, "screened hybrid": 1.1, "r²SCAN+rVV10": 0.4, "rev-vdW-DF2": 0.15, "r²SCAN+rVV10 with spin–orbit coupling": 0.35, "r²SCAN+rVV10 in the large cell": 0.41}, "below_the_conduction_band_eV": {"HSE06": 1.24, "screened hybrid": 1.75, "r²SCAN+rVV10": 1.14, "rev-vdW-DF2": 0.99, "r²SCAN+rVV10 with spin–orbit coupling": 1.14, "r²SCAN+rVV10 in the large cell": 1.13}, "notes_on_the_results": {"caution": ["In HSE06 the charge +1 is never the lowest (negative U)."]}}, {"transition": "(+2/0)", "caution": "Some of these results are doubtful; see the notes after them.", "from_the_vacuum_eV": {"HSE06": -6.13, "screened hybrid": -6.25, "r²SCAN+rVV10": -6.27, "rev-vdW-DF2": -6.33, "r²SCAN+rVV10 with spin–orbit coupling": -6.27, "r²SCAN+rVV10 in the large cell": -6.26}, "above_the_valence_band_eV": {"HSE06": 0.98, "screened hybrid": 1.25, "r²SCAN+rVV10": 0.53, "rev-vdW-DF2": 0.27, "r²SCAN+rVV10 with spin–orbit coupling": 0.49, "r²SCAN+rVV10 in the large cell": 0.54}, "below_the_conduction_band_eV": {"HSE06": 1.07, "screened hybrid": 1.6, "r²SCAN+rVV10": 1.0, "rev-vdW-DF2": 0.87, "r²SCAN+rVV10 with spin–orbit coupling": 1.0, "r²SCAN+rVV10 in the large cell": 1.0}, "notes_on_the_results": {"caution": ["At the charge +2 the same atoms were 0.2 eV lower as another defect, in HSE06, which isn't counted."]}}], "agreement_of_the_methods": "HSE06, r²SCAN+rVV10 and rev-vdW-DF2 agree on the sign of the formation energy from the elements, and span 0.46 eV, or 15% of the largest. HSE06, screened hybrid, r²SCAN+rVV10 and rev-vdW-DF2 agree on its charge at mid-gap, though a level lies close to there. From the vacuum, the 4 functionals' (+2/+1) levels span 0.25 eV, or 12% of HSE06's gap. From the vacuum, the 4 functionals' (+1/0) levels span 0.15 eV, or 7% of HSE06's gap. From the vacuum, the 4 functionals' (+2/0) levels span 0.20 eV, or 10% of HSE06's gap.", "states": [{"charge": 2, "method": "HSE06", "net_spin_μB": 0, "structure": "One Pd lies 1.28 Å from the sheet's middle plane, with 3 S at 2.47 (×2) and 2.49 Å and 3 Zr at 2.76 (×2) and 2.84 Å. A site of S is empty, and around it Zr–Zr is 4.17 (×2) and 4.44 Å, against 3.68 Å in the perfect sheet. The sheet bends by 0.2 Å across the cell.", "Bader_charges_e": ["Pd -0.13"], "one_electron_levels_in_the_gap_eV": {"HSE06": ["0.10: filled, 59% on S, 31% on Pd, 10% on Zr"], "r²SCAN+rVV10 with spin–orbit coupling": ["0.10 (×2): filled"]}, "charge_correction_eV": 1.82, "nearest_atoms": ["Pd 0.72 -0.41 1.16", "S 0.96 -2.86 1.35", "S 2.96 0.60 1.35", "S 1.02 -0.59 -1.31", "Zr -0.85 -2.07 -0.39", "Zr 1.37 1.77 -0.38", "Zr 2.98 -1.72 0.05", "Zr -2.80 1.61 -0.48", "S -2.53 3.47 1.19", "S -4.27 0.46 1.18", "S 1.12 3.59 1.25", "S -2.55 -2.76 1.25", "S -0.69 2.53 -1.61", "S -2.53 -0.66 -1.61"]}, {"charge": 1, "method": "HSE06", "net_spin_μB": 1, "structure": "One Pd lies 0.09 Å outwards from a site of S, with 3 Zr at 2.78, 2.80 and 2.83 Å. The sheet bends by 0.3 Å across the cell.", "largest_moments_μB": ["Pd 0.26", "Zr 0.12", "Zr 0.12", "Zr 0.12"], "Bader_charges_e": ["Pd -0.41"], "one_electron_levels_in_the_gap_eV": {"HSE06": ["0.49: up, filled, 43% on S, 30% on Pd, 27% on Zr", "1.41: down, empty, 36% on Zr, 33% on Pd, 31% on S"], "r²SCAN+rVV10 with spin–orbit coupling": ["0.22: filled", "0.72: empty"]}, "charge_correction_eV": 0.47, "nearest_atoms": ["Pd 0.00 0.00 1.25", "Zr -0.02 -2.18 -0.48", "Zr 1.89 1.13 -0.48", "Zr -1.94 1.14 -0.47", "S 1.73 -3.03 1.17", "S 3.50 0.04 1.17", "S -1.77 -3.03 1.17", "S -1.80 3.07 1.18", "S 1.75 3.07 1.18", "S -3.55 0.04 1.18", "S 1.86 -1.06 -1.78", "S -1.90 -1.05 -1.77", "S -0.03 2.20 -1.77"]}, {"charge": 0, "method": "HSE06", "net_spin_μB": 0, "structure": "One Pd lies 0.13 Å outwards from a site of S, with 3 Zr at 2.70 Å. The sheet bends by 0.2 Å across the cell.", "Bader_charges_e": ["Pd -0.78"], "one_electron_levels_in_the_gap_eV": {"HSE06": ["0.57: filled, 37% on S, 34% on Pd, 30% on Zr"], "r²SCAN+rVV10 with spin–orbit coupling": ["0.35 (×2): filled"]}, "nearest_atoms": ["Pd 0.00 0.00 1.39", "Zr 0.00 -2.11 -0.28", "Zr 1.83 1.06 -0.29", "Zr -1.83 1.06 -0.28", "S 1.79 -3.11 1.28", "S 3.59 0.00 1.28", "S -1.79 -3.11 1.28", "S -1.80 3.11 1.28", "S 1.80 3.11 1.28", "S -3.59 0.00 1.28", "S 1.88 -1.08 -1.67", "S 0.00 2.17 -1.66", "S -1.88 -1.08 -1.67"]}], "run_times": ["r²SCAN+rVV10 single point in our DFT code (36 atoms): 11 s on 4 vCPUs (AMD EPYC).", "r²SCAN+rVV10 rough relaxations of the search, up to eight in turn, in our DFT code, 12 runs (36 atoms): 35 to 624 s each on 4 vCPUs (AMD EPYC 9755).", "relaxations with a learned potential, and not DFT (36 atoms): 7 s on one shared H100.", "r²SCAN+rVV10 single point in our DFT code, 5 runs (108 atoms): 29 to 140 s each on 16 vCPUs (AMD EPYC, AMD EPYC 9755, Intel Xeon 6975P-C).", "r²SCAN+rVV10 relaxation in our DFT code, 5 runs (108 atoms): 135 to 336 s each on 16 vCPUs (AMD EPYC 9755).", "HSE06 single point in our DFT code (108 atoms): 15 s on one H200.", "HSE06 relaxation in our DFT code, 7 runs (108 atoms): 12 to 25 s each on one H100.", "HSE06 search for a lower electronic state in our DFT code, 3 runs (108 atoms): 43 to 45 s each on one H100.", "r²SCAN+rVV10 search for a lower electronic state in our DFT code, 3 runs (108 atoms): 332 to 618 s each on 16 vCPUs (AMD EPYC 9755).", "screened hybrid single point in our DFT code (108 atoms): 24 s on one H100.", "screened hybrid single point with a search for a lower electronic state in our DFT code, 3 runs (108 atoms): 42 to 86 s each on one H100.", "rev-vdW-DF2 single point in our DFT code (108 atoms): 21 s on 16 vCPUs (AMD EPYC).", "rev-vdW-DF2 relaxation with a search for a lower electronic state in our DFT code, 3 runs (108 atoms): 112 to 165 s each on 16 vCPUs (AMD EPYC 9755, Intel Xeon 6975P-C).", "r²SCAN+rVV10 spin–orbit single point in our DFT code (108 atoms): 16 s on one H200.", "r²SCAN+rVV10 spin–orbit single point with a search for a lower electronic state in our DFT code, 3 runs (108 atoms): 18 to 30 s each on one H100.", "r²SCAN+rVV10 single point in our DFT code (192 atoms): 15 s on one H200.", "r²SCAN+rVV10 relaxation in our DFT code, 3 runs (192 atoms): 16 to 23 s each on one H100."]}